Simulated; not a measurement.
{"formula": "MgZn3O4", "space_group": "Pmn2_1", "property": "point defect", "of": {"defect": "Zn on Mg's site"}, "method": {"name": "r²SCAN supercell at one k-point, searched from several starting structures in PBEsol, corrected for its size, and set against HSE06's band edges", "program": "VASP 6.6.1, with our DFT code for the band edges and the permittivity, and pydefect 0.10.1 for the correction", "known_error": "This sort of defect wasn't checked systematically, but donors' levels deeper than 0.1 eV were 0.4 eV from measured ones on average, and anion vacancies' 0.6 eV; formation energies were 0.5 eV off for Schottky and Frenkel pairs, nearly all in halides, and a like calculation of neutral oxygen vacancies was 0.8 eV off."}, "notes": ["Charges from +2 to −2 were calculated, in a supercell of 64 atoms whose images lie 10.0 Å apart. There, at one mean-value k-point, away from Γ, VASP relaxed 15 defect structures with PBEsol, and then, with r²SCAN, the best at each charge that the defect held. A relaxation stops, often at its first step in the second functional, once it is predicted to gain under 4 meV more in the first or 8 meV in the second, and that gain is counted. One that runs out of steps may have up to 50 meV left. The size correction (after Kumagai and Oba) uses a static permittivity of 7.6 to 8.5 by axis.", "O₂ is taken as no richer than at 1000 K and 1 bar, and all else is at 0 K.", "An electron that might trap itself beside it wasn't sought. Only the nearest neighbours are listed, so longer bonds may be left out. HSE06 often makes so wide a gap too narrow, by a few tenths of an eV or, in the widest, by over 2 eV, so levels may lie further from one edge or both than is given, and one just inside the true gap may be missed. The edges' error also passes into the formation energies of charged states, and of those with a shallow or localised carrier.", "The remaining notes are on the crystal's structure and ground state.", "The gap of an oxide of Zn, Cd, In or tetravalent Sn in r²SCAN is often half the real one."], "caution": "Some of these results are doubtful; see the notes after them.", "values": {"host_band_gap_eV": 3.2, "stable_charges": [0], "transition_levels": [], "formation_energy_with_fermi_level_at_valence_band_top_eV": {"0": -0.1}, "formation_energy_with_fermi_level_in_mid_gap_eV": -0.1, "growth_for_these_energies": {"favours_the_defect": "most", "chemical_potentials_from_elements_at_0_K_eV": {"Zn": 0.0, "Mg": -2.67}, "in_equilibrium_with": ["the phases into which the crystal would decompose, in its place", "solid ZnO from the Materials Project"]}}, "structure": {"cell": {"a": 6.486, "b": 5.617, "c": 5.187}, "sites": [["Mg", "2a", 0, 0.1659, 0], ["Zn", "2a", 0, 0.8307, 0.4997], ["Zn", "4b", 0.2499, 0.3342, 0.5], ["O", "2a", 0, 0.1657, 0.6195], ["O", "2a", 0, 0.8339, 0.1175], ["O", "4b", 0.2487, 0.3326, 0.1178]], "relaxed_in": "r²SCAN", "starting_structure": "a calculated one from the Alexandria database"}, "ground_state": {"method": "r²SCAN", "program": "our DFT code", "energy_above_hull_meV_per_atom": 24, "magnetic_order": "none"}, "notes_on_the_results": {"notes": ["Aligned by the mean electrostatic potential, HSE06's valence-band top lies 0.92 eV below r²SCAN's, and its conduction-band bottom 0.34 eV above r²SCAN's, whose gap is 1.95 eV with the supercell's settings. Unless it is said below, a deep level stays put while those edges move, so its depth changes by that edge's shift.", "The defect is neutral at every Fermi level, with no level in the gap.", "At a charge of 0, it has 4 O at 1.97 Å, where Mg had 4 O at 1.97 Å.", "These energies put the crystal 24 meV per atom above its competing phases of other formulas, which is within the functional's error, so it is taken as level with them, which narrows the chemical potentials' range or fixes them.", "With the Fermi level at the valence-band top, the formation energy is 1.33 eV at a charge of +2. By these runs that charge is never stable, and in a larger cell the defect may not keep it."]}, "run_times": {"this_property": ["Our DFT code, r²SCAN single point (16 atoms, 48 k-points): 11 s on 4 vCPUs (AMD EPYC).", "Our DFT code, HSE06 single point with band energies (16 atoms, 54 k-points, bands at 1 k-point): 48 s on 16 vCPUs (AMD EPYC).", "Our DFT code, r²SCAN single point with band energies (16 atoms, 108 k-points, bands at 4 k-points): 14 s on 4 vCPUs (AMD EPYC).", "Our DFT code, r²SCAN DFPT Γ-point phonons, permittivity and Born charges with their ground state (16 atoms, 96 k-points, further k-points of its own for the field's response): 77 s on 16 vCPUs (AMD EPYC).", "pydefect, finite-size charge corrections, 14 runs: 2 to 3 s each on 4 vCPUs (AMD EPYC), summing to 29 s.", "Its runs, timed or not, include those on the perfect crystal, and any on an element, but not those behind its hull of competing phases."]}}